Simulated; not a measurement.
{"film": "amorphous In–Zn oxide (In:Zn = 5:1)", "defect": "one added H", "series": "Added H atoms in amorphous In–Zn oxide (In:Zn = 5:1), from site to site", "method": "Plane-wave PAW DFT in our DFT code, at the one k-point (¼, ¼, ¼) and at the film's own fixed lattice. r²SCAN found the structures, with the middle of a smooth cutoff at 330 eV in the searches and then at 540 eV. HSE06, DD-PBE0 and HISS are single points at those structures, at 510 eV. DD-PBE0 has 1/ε∞ = 0.244 of exact exchange, by the film's calculated ε∞, and HISS is a double range-separated hybrid. An even number of electrons was relaxed without spin, and then tested for a lower magnetic state in r²SCAN, but in the hybrids only at saddles with a narrow gap. \"HSE06, relaxed\" is no single point, but has each structure converged again in HSE06. At each charge DFT relaxed starting structures about the site, and for a full shell that stayed there a learned potential proposed more. The lowest form at the site was taken, which needn't be the lowest in the cell. Where hops were searched, it then settled, step by step, into any lower minimum that it reaches with its electrons kept, either over less than 0.2 eV or, if that minimum is no hop away, by a way no higher than its lowest hop. Values are for the settled form unless they say otherwise. H was searched throughout one sphere, of radius 3.5 Å about an O, so its forms lie at different places. At +1 it's a hydroxyl. At −1 it was searched as H⁻ on metal, and separately as a hydroxyl beside two electrons that metals trap within 4.2 Å of the H, and a level takes the lower of those in each method unless it says otherwise. That second search mostly began by drawing two metals together as the O between them made way. It had no learned potential, hops or settling, so how fast its form arises is unknown, and charge 0 wasn't started from it. A hop moves an O or H by over 1.5 Å to another site, or changes what an H is bonded to. It keeps any trapped electrons at every minimum and saddle on its way, and in r²SCAN has a barrier back of at least 0.15 eV. Its barrier is r²SCAN's highest saddle over the start, with no zero-point energy or correction for images. Where it has several, those within 0.1 eV of that one were tested too, and some lower ones, as where its prefactor is large. Its rate adds the waiting time over any of them that lengthens the wait by a quarter or more in some method. An untested one may still be the slowest. A rate is along that one way, and counts no time in any minimum but the start. A hop's end may fall further. A single hop may be undone, so these aren't the activation energies of diffusion. Climbing-image nudged elastic bands (NEBs) ran towards the likeliest neighbouring minima. A saddle was sought at each hump, and any that converged was relaxed down both sides, until saddles, or NEBs with no hump, joined the two ends, or a few rounds had run. The lowest hops found are given, with each sort of end in turn. Rates are from harmonic transition-state theory with quantum modes and no thermal expansion, times Skodje and Truhlar's tunnelling factor for a parabolic barrier. A prefactor is one saddle's rate divided by exp(−barrier/kT), so it includes the zero-point energy, which the barrier leaves out. Every method's rate has r²SCAN's prefactor, in which any other mode within 15 cm⁻¹ of zero counts as 15. The modes are the whole cell's, at the lower cutoff. Structures and charges are r²SCAN's. In, Ga and Zn count as bonded to O within 2.65, 2.35 and 2.5 Å, and to H within 2.45, 2.2 and 2.25. A bond to O is broken or made if it passes that by 0.15 Å on both sides. Coordinates are in Å from the O, the vacant site, the H or the middle of two H.", "film's_making": "The film is modelled by 7 cubic, periodic and stoichiometric cells of 174 atoms, with no surface and no hydrogen of their own. A learned potential cooled each from a melt, at 30 K/ps from 1,900 to 700 K, at no pressure. Most compositions were cooled more slowly, but those like this one then tend to crystallise. 1 more of this film's cells was dropped for beginning to crystallise. r²SCAN relaxed the cells to zero pressure, though a cube keeps a shear stress of about 1 GPa, and aged them: it put a vacancy (neutral, and +2) or a proton at each O, or a hydride beside each metal atom, relaxed, undid that and relaxed again, and kept any form that was over 0.04 eV lower with no O–O or metal–metal bond. A wider search can still find lower ones. A sputtered or ALD film isn't made so, and its structure may differ.", "known_errors": "At 34 sites r²SCAN's search was repeated with twice the effort and another seed. Of their 50 lowest barriers, 37 stayed within 0.05 eV. The rest moved by a median of 24%, and three several-fold, mostly as the defect began in another form. At the full cutoff and with opposite finite differences, 12 hops' r²SCAN prefactors moved by 0.08 of a decade (root mean square; 20%), but the harmonic approximation itself wasn't tested. Converged again in cells eight times as large, in r²SCAN at the lower cutoff, 61 barriers moved by 0.10 eV (root mean square; 12% of their mean), and most where the defect rearranges the film widely. Nine more had saddles whose filled level lay over r²SCAN's conduction edge or within 0.3 eV of it, and at least four of those ionised. Even with their electrons kept at the defect, the nine fell by 25% on average (17% in HSE06 at those structures), and two by over 75%. At the same structures, 31 r²SCAN barriers differed in VASP by 0.05 eV (root mean square; 6%). Against the RPA at the same structures, 36 barriers of defects with H were on average 12% lower in r²SCAN, and 7 to 8% in HSE06 and DD-PBE0, while HISS's scattered by 12%. For 24 of bare vacancies, the root mean square difference was 5% in HSE06 and DD-PBE0, 10% in r²SCAN and 14% in HISS. ", "lab_check": "We found no measurement of single hops in a film, or of H⁻'s, so only H⁺'s long-range diffusion was tested. For H⁺ in crystalline In₂O₃, HSE06's diffusivity at 450 °C was 6 times the measured one, within our bar of 30 times, but its activation energy was 44% (0.21 eV) too high, which misses our bar of 25%. In amorphous InGaZnO₄, HSE06's diffusivity (a geometric mean of eight cells) was off from four measured ones by a factor of 12 (from the logarithms' root mean square), within the bar of 30, being about 12 times too low at 100 °C and 19 times too high at 400. Its activation energy was 54% (0.44 eV) over the slope through those four, which misses the bar of 25%, and the other methods' were 46 to 68% over. The search was widened after the first comparison, in which HSE06 had a factor of 14 and 61%. The four are from one study, by way of a later paper's figure, of films rich in H whose ratio we took to be 1:1:1, and don't lie on one line: deuterium's slope up to 200 °C is 0.89 eV, and H's from 300 °C is 1.29. In crystalline ZnO, where we set no bar as measured slopes disagree, HSE06's diffusivity at 300 °C was about 85 times two measured ones, which traps may lower. Models of films' anneals and transistors' drift that were built on like calculations have missed their tests against measurements.", "cell": {"atoms": "In60 Zn12 O102", "side_Å": 13.31, "film's_density_g/cm³": 6.63}, "site": "cell 2, site 88, an O that was chosen at random, apart from its cell's others", "charges": [{"charge": "+1", "start": {"hydrogen_is": "a hydroxyl", "hydrogen": [{"nearest_O_Å": 0.965, "next_O_Å": 2.66, "between_those_O_Å": 3.27, "nearest_O's_metals": "Zn at 2.04 Å (4 O), In at 2.20 Å (6 O), Zn at 2.25 Å (4 O)", "Bader_charge_e": 0.57}]}, "search": "13 relaxations at neighbouring places, 36 NEBs and 37 saddles", "hops": [{"hop": "the proton moves to another O", "saddles_on_the_way": 4, "at_the_highest": "H turns on its O", "H_moves_Å": [3.1], "film's_change": {"furthest_move": "In by 1.06 Å", "move_over_0.5_Å": "2 In, 5 O and 1 Zn", "bonds_broken": "4 In–O", "bonds_made": "4 In–O"}, "saddle": {"its_unstable_mode_moves_most": "H", "hydrogen": [{"nearest_O_Å": 0.983, "next_O_Å": 1.92, "between_those_O_Å": 2.75, "nearest_O's_metals": "Zn at 2.03 Å (4 O), Zn at 2.12 Å (4 O), In at 2.34 Å (5 O)", "Bader_charge_e": 0.57}], "atoms_within_3.5_Å_of_the_moving_H_xyz": "H 0.00 0.00 0.00; O 0.42 -0.87 0.16; O 0.41 1.87 0.10; Zn -1.15 -1.47 -0.99; In 1.47 0.73 1.51; O -2.25 0.25 0.75; Zn 0.11 -1.90 1.99; In -1.54 2.30 0.94; O -2.08 -0.14 -2.13; O 0.92 -0.51 3.04; In 1.98 2.24 -1.27; O 2.49 0.49 -2.17; O -1.84 -2.85 0.17; O 3.38 0.66 0.60", "imaginary_wavenumber_cm⁻¹": 134}, "end": {"hydrogen_is": "a hydroxyl", "hydrogen": [{"nearest_O_Å": 1.007, "next_O_Å": 1.65, "between_those_O_Å": 2.65, "nearest_O's_metals": "In at 2.24 Å (6 O), In at 2.27 Å (6 O), In at 2.33 Å (6 O)", "Bader_charge_e": 0.59}]}, "end_over_the_start_eV": {"r²SCAN": 0.13, "HSE06": -0.03, "DD-PBE0": -0.02, "HISS": -0.19, "HSE06, relaxed": -0.03}, "barrier_eV": {"r²SCAN": 0.59, "HSE06": 0.39, "DD-PBE0": 0.4, "HISS": 0.2, "HSE06, relaxed": 0.38}, "barrier's_range_across_methods": {"eV": 0.39, "percent_of_their_mean": 100}, "zero-point_change_eV": 0.05, "other_saddles_that_slow_it": [{"over_r²SCAN's_highest_eV": {"r²SCAN": -0.4, "HSE06": -0.25, "DD-PBE0": -0.26, "HISS": -0.1}, "imaginary_wavenumber_cm⁻¹": 27, "zero-point_change_eV": 0.01, "prefactor_THz": {"100 °C": 1.4, "250 °C": 1.6, "400 °C": 1.6}}], "rates": {"100 °C": {"prefactor_THz": 2.4, "log10_of_the_rate_per_second": {"r²SCAN": 4.4, "HSE06": 7.2, "DD-PBE0": 7.0, "HISS": 9.6, "HSE06, relaxed": 7.2}, "range_in_decades": 5.3, "H's_rate_over_D's": 1.1}, "250 °C": {"prefactor_THz": 3.3, "log10_of_the_rate_per_second": {"r²SCAN": 6.8, "HSE06": 8.8, "DD-PBE0": 8.7, "HISS": 10.5, "HSE06, relaxed": 8.8}, "range_in_decades": 3.7, "H's_rate_over_D's": 1.1}, "400 °C": {"prefactor_THz": 3.7, "log10_of_the_rate_per_second": {"r²SCAN": 8.1, "HSE06": 9.7, "DD-PBE0": 9.6, "HISS": 10.9, "HSE06, relaxed": 9.7}, "range_in_decades": 2.8, "H's_rate_over_D's": 1.1}}, "notes": ["Its rates, and H's over D's (in r²SCAN), count the other saddle given too, while the barrier and the prefactor beside them are those of r²SCAN's highest alone. A height over it is from single points at both saddles, as the search left them, with spin tested only at a narrow gap. Relaxed HSE06 takes HSE06's."]}, {"hop": "the proton moves to another O", "saddles_on_the_way": 2, "H_moves_Å": [2.32], "film's_change": {"furthest_move": "In by 1.11 Å", "move_over_0.5_Å": "1 In, 3 O and 1 Zn", "bonds_broken": "3 In–O", "bonds_made": "2 In–O"}, "saddle": {"its_unstable_mode_moves_most": "H", "hydrogen": [{"nearest_O_Å": 1.171, "next_O_Å": 1.33, "between_those_O_Å": 2.42, "nearest_O's_metals": "Zn at 1.99 Å (4 O), Zn at 2.09 Å (4 O), In at 2.09 Å (4 O)", "Bader_charge_e": 0.6}], "atoms_within_3.5_Å_of_the_moving_H_xyz": "H 0.00 0.00 0.00; O -0.13 -0.94 0.69; O -0.46 1.17 -0.46; Zn -1.23 0.55 1.41; Zn -1.55 -1.81 -0.57; O -0.02 -2.02 -1.97; Zn -2.14 1.15 -1.51; In 1.18 -1.95 1.97; O -0.29 1.94 2.29; In 0.21 2.98 0.55; O -2.99 -0.42 -0.57; O 2.10 -0.12 -2.32; In 2.08 -2.18 -1.43; In 0.24 -0.34 -3.34", "imaginary_wavenumber_cm⁻¹": 1071}, "end": {"hydrogen_is": "a hydroxyl", "hydrogen": [{"nearest_O_Å": 0.97, "next_O_Å": 2.53, "between_those_O_Å": 2.98, "nearest_O's_metals": "Zn at 2.01 Å (4 O), In at 2.18 Å (5 O), Zn at 2.27 Å (4 O)", "Bader_charge_e": 0.56}]}, "end_over_the_start_eV": {"r²SCAN": 0.41, "HSE06": 0.38, "DD-PBE0": 0.38, "HISS": 0.37, "HSE06, relaxed": 0.36}, "barrier_eV": {"r²SCAN": 0.82, "HSE06": 0.68, "DD-PBE0": 0.69, "HISS": 0.64, "HSE06, relaxed": 0.68}, "barrier's_range_across_methods": {"eV": 0.19, "percent_of_their_mean": 27}, "zero-point_change_eV": -0.08, "rates": {"100 °C": {"prefactor_THz": 330.0, "log10_of_the_rate_per_second": {"r²SCAN": 3.4, "HSE06": 5.3, "DD-PBE0": 5.1, "HISS": 5.9, "HSE06, relaxed": 5.4}, "range_in_decades": 2.6, "H's_rate_over_D's": 5.3}, "250 °C": {"prefactor_THz": 99.0, "log10_of_the_rate_per_second": {"r²SCAN": 6.1, "HSE06": 7.4, "DD-PBE0": 7.3, "HISS": 7.9, "HSE06, relaxed": 7.5}, "range_in_decades": 1.8, "H's_rate_over_D's": 3.2}, "400 °C": {"prefactor_THz": 54.0, "log10_of_the_rate_per_second": {"r²SCAN": 7.6, "HSE06": 8.6, "DD-PBE0": 8.5, "HISS": 9.0, "HSE06, relaxed": 8.7}, "range_in_decades": 1.4, "H's_rate_over_D's": 2.5}}}, {"hop": "the proton moves to another O", "saddles_on_the_way": 3, "H_moves_Å": [3.07], "film's_change": {"furthest_move": "In by 0.87 Å", "move_over_0.5_Å": "1 In, 3 O and 1 Zn", "bonds_broken": "2 In–O and 1 Zn–O", "bonds_made": "3 In–O"}, "saddle": {"its_unstable_mode_moves_most": "H", "hydrogen": [{"nearest_O_Å": 1.195, "next_O_Å": 1.29, "between_those_O_Å": 2.46, "nearest_O's_metals": "Zn at 2.13 Å (4 O), In at 2.17 Å (5 O), In at 2.22 Å (5 O)", "Bader_charge_e": 0.61}], "atoms_within_3.5_Å_of_the_moving_H_xyz": "H 0.00 0.00 0.00; O 0.11 -1.06 -0.55; O -0.40 1.12 0.50; Zn -1.54 -1.64 0.67; In 0.29 0.01 -2.49; Zn -2.10 1.36 -0.54; Zn -0.86 0.36 2.40; O 2.23 0.30 -1.63; In 2.17 -1.71 -0.55; O -0.49 -1.47 2.39; O -1.74 0.24 -2.38; O -2.96 -0.25 0.35; In 0.18 2.96 1.53", "imaginary_wavenumber_cm⁻¹": 945}, "end": {"hydrogen_is": "a hydroxyl", "hydrogen": [{"nearest_O_Å": 1.006, "next_O_Å": 1.72, "between_those_O_Å": 2.72, "nearest_O's_metals": "In at 2.18 Å (5 O), In at 2.27 Å (5 O), In at 2.30 Å (6 O)", "Bader_charge_e": 0.62}]}, "end_over_the_start_eV": {"r²SCAN": 0.76, "HSE06": 0.84, "DD-PBE0": 0.83, "HISS": 0.92}, "barrier_eV": {"r²SCAN": 1.06, "HSE06": 1.13, "DD-PBE0": 1.13, "HISS": 1.33, "HSE06, relaxed": 1.14}, "barrier's_range_across_methods": {"eV": 0.27, "percent_of_their_mean": 23}, "zero-point_change_eV": -0.12, "other_saddles_that_slow_it": [{"over_r²SCAN's_highest_eV": {"r²SCAN": -0.05, "HSE06": -0.05, "DD-PBE0": -0.06, "HISS": -0.16}, "imaginary_wavenumber_cm⁻¹": 96, "zero-point_change_eV": -0.01, "prefactor_THz": {"100 °C": 19.0, "250 °C": 19.0, "400 °C": 18.0}}], "rates": {"100 °C": {"prefactor_THz": 280.0, "log10_of_the_rate_per_second": {"r²SCAN": -0.5, "HSE06": -1.4, "DD-PBE0": -1.4, "HISS": -3.5, "HSE06, relaxed": -1.6}, "range_in_decades": 3.0, "H's_rate_over_D's": 1.7}, "250 °C": {"prefactor_THz": 100.0, "log10_of_the_rate_per_second": {"r²SCAN": 3.4, "HSE06": 2.7, "DD-PBE0": 2.7, "HISS": 1.2, "HSE06, relaxed": 2.6}, "range_in_decades": 2.2, "H's_rate_over_D's": 1.7}, "400 °C": {"prefactor_THz": 59.0, "log10_of_the_rate_per_second": {"r²SCAN": 5.5, "HSE06": 4.9, "DD-PBE0": 4.9, "HISS": 3.8, "HSE06, relaxed": 4.9}, "range_in_decades": 1.7, "H's_rate_over_D's": 1.6}}, "notes": ["At the end, relaxing in HSE06 led to another structure, with a move of 0.6 Å, so that has no value.", "Its rates, and H's over D's (in r²SCAN), count the other saddle given too, while the barrier and the prefactor beside them are those of r²SCAN's highest alone. A height over it is from single points at both saddles, as the search left them, with spin tested only at a narrow gap. Relaxed HSE06 takes HSE06's."]}]}, {"charge": "−1", "start": {"hydrogen_is": "H on metal", "hydrogen": [{"nearest_O_Å": 2.692, "its_metals": "Zn at 1.74 Å (3 O), In at 2.17 Å (4 O), In at 2.36 Å (5 O)", "Bader_charge_e": -0.5}]}, "search": "43 relaxations at neighbouring places, 20 NEBs and 28 saddles, after pooling with another search in this cell", "ionising": "It can give electrons to the conduction band, as it becomes a hydroxyl. In r²SCAN the lowest such way found has its top 1.41 eV over the start. That is only an upper bound, and has no rate, since the band lies well over its true edge at this k-point.", "hops": [{"hop": "H moves among the metals", "saddles_on_the_way": 3, "H_moves_Å": [4.08], "film's_change": {"furthest_move": "Zn by 2.46 Å", "move_over_0.5_Å": "2 Zn, 3 In and 4 O", "bonds_broken": "4 In–O and 3 Zn–O", "bonds_made": "5 In–O and 2 Zn–O"}, "saddle": {"its_unstable_mode_moves_most": "H", "hydrogen": [{"nearest_O_Å": 2.625, "its_metals": "Zn at 1.71 Å (3 O), In at 2.01 Å (4 O)", "Bader_charge_e": -0.45}], "atoms_within_3.5_Å_of_the_moving_H_xyz": "H 0.00 0.00 0.00; Zn -1.55 0.22 -0.70; In -0.09 -2.00 0.17; O -1.92 -1.64 -0.70; O 1.63 -1.73 1.31; O -2.16 1.58 0.70; O 1.25 2.20 1.17; In -0.68 2.12 2.07; Zn 1.26 -0.68 2.84; O -1.82 1.35 -2.28; O 1.02 -2.72 -1.42", "imaginary_wavenumber_cm⁻¹": 51}, "end": {"hydrogen_is": "H on metal", "hydrogen": [{"nearest_O_Å": 2.578, "its_metals": "Zn at 1.55 Å (2 O)", "Bader_charge_e": -0.36}]}, "end_over_the_start_eV": {"r²SCAN": 0.55, "HSE06": 0.62, "DD-PBE0": 0.62, "HISS": 0.74, "HSE06, relaxed": 0.65}, "barrier_eV": {"r²SCAN": 0.74, "HSE06": 0.85, "DD-PBE0": 0.85, "HISS": 1.01, "HSE06, relaxed": 0.87}, "barrier's_range_across_methods": {"eV": 0.27, "percent_of_their_mean": 31}, "zero-point_change_eV": -0.04, "rates": {"100 °C": {"prefactor_THz": 21.0, "log10_of_the_rate_per_second": {"HSE06": 1.8, "DD-PBE0": 1.8, "HISS": -0.3, "HSE06, relaxed": 1.5}, "range_in_decades": 2.2, "H's_rate_over_D's": 1.0}, "250 °C": {"prefactor_THz": 19.0, "log10_of_the_rate_per_second": {"HSE06": 5.1, "DD-PBE0": 5.1, "HISS": 3.5, "HSE06, relaxed": 4.9}, "range_in_decades": 1.6, "H's_rate_over_D's": 1.0}, "400 °C": {"prefactor_THz": 19.0, "log10_of_the_rate_per_second": {"HSE06": 6.9, "DD-PBE0": 6.9, "HISS": 5.7, "HSE06, relaxed": 6.7}, "range_in_decades": 1.2, "H's_rate_over_D's": 1.0}}, "notes": ["At the saddle, in r²SCAN, the highest filled level lies over the conduction edge or within 0.3 eV of it, so in a larger cell the band may take its electrons."]}, {"hop": "H moves among the metals", "saddles_on_the_way": 1, "H_moves_Å": [3.17], "film's_change": {"furthest_move": "O by 1.57 Å", "move_over_0.5_Å": "6 O and 1 In", "bonds_broken": "4 In–O", "bonds_made": "3 In–O and 1 Zn–O"}, "saddle": {"its_unstable_mode_moves_most": "H", "hydrogen": [{"nearest_O_Å": 2.59, "its_metals": "Zn at 1.78 Å (3 O), In at 2.24 Å (4 O)", "Bader_charge_e": -0.45}], "atoms_within_3.5_Å_of_the_moving_H_xyz": "H 0.00 0.00 0.00; Zn -1.75 -0.11 0.32; In 0.29 -2.09 0.74; O -1.66 -1.98 0.10; O -1.63 1.59 1.27; In -0.85 2.38 -0.69; O -1.26 1.09 -2.36; O 1.88 -1.37 1.82; O 1.48 -2.78 -0.78; O 1.72 2.10 1.82; In -0.22 2.13 2.73; O 1.16 2.88 -1.60"}, "end": {"hydrogen_is": "H on metal", "hydrogen": [{"nearest_O_Å": 2.668, "its_metals": "Zn at 1.66 Å (3 O), In at 1.78 Å (4 O)", "Bader_charge_e": -0.39}]}, "end_over_the_start_eV": {"r²SCAN": 0.34, "HSE06": 0.43, "DD-PBE0": 0.43, "HISS": 0.45, "HSE06, relaxed": 0.45}, "barrier_eV": {"r²SCAN": 1.17, "HSE06": 1.32, "DD-PBE0": 1.32, "HISS": 1.5, "HSE06, relaxed": 1.37}, "barrier's_range_across_methods": {"eV": 0.33, "percent_of_their_mean": 25}, "notes": ["At the saddle, in r²SCAN, the highest filled level lies over the conduction edge or within 0.3 eV of it, so in a larger cell the band may take its electrons.", "It has no rates, as the start or the saddle has another imaginary mode, or the saddle none."]}]}], "note_on_the_runs": "A run of rough relaxations has up to four, with the time of all and the steps of the longest.", "run_times": ["rough r²SCAN relaxations of a search, in our DFT code, 4 runs (175 atoms): 65 to 304 s each on 8 vCPUs (AMD EPYC).", "rough r²SCAN bands, with their saddles and descents, in our DFT code, 51 runs (175 atoms): 114 to 2,350 s each on 8 vCPUs (AMD EPYC, Intel Xeon).", "rough r²SCAN bands, with their saddles and descents, in our DFT code, 5 runs (175 atoms): 744 to 3,723 s each on 4 vCPUs (AMD EPYC, Intel Xeon).", "r²SCAN saddle search and single point, in our DFT code, 6 runs (175 atoms): 249 to 477 s each on 8 vCPUs (AMD EPYC, Intel Xeon).", "single points in HSE06, DD-PBE0, HISS, with the search for lower states, in our DFT code, 10 runs (175 atoms): 41 to 116 s each on one H100.", "HSE06 saddle search and single point, in our DFT code, 5 runs (175 atoms): 32 to 45 s each on one H100.", "r²SCAN relaxation and single point, in our DFT code, 5 runs (175 atoms): 205 to 540 s each on 8 vCPUs (AMD EPYC, Intel Xeon).", "HSE06 relaxation and single point, in our DFT code, 5 runs (175 atoms): 25 to 28 s each on one H100.", "the whole cell's rough r²SCAN force constants, by finite differences, in our DFT code, 11 runs (175 atoms): 222 to 309 s each on one H100.", "rough r²SCAN relaxations of a search, in our DFT code, 12 runs (175 atoms): 263 to 1,659 s each on 4 vCPUs (AMD EPYC, Intel Xeon).", "a rough r²SCAN saddle and its descents, in our DFT code (175 atoms): 450 s on 4 vCPUs (AMD EPYC).", "single points in r²SCAN, HSE06, DD-PBE0, HISS, with the search for lower states, in our DFT code, 6 runs (175 atoms): 49 to 68 s each on one H100."]}